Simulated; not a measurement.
{"formula": "FeCu4", "space_group": "R-3m", "property": "Bader charges", "method": {"name": "r²SCAN, with Bader's analysis of the density", "program": "our DFT code", "known_error": "In our tests on over 100 crystals, our DFT code's and VASP's mean charges of an element differed by 0.01 e in the median, and by about 0.3 e at most, in perchlorates, where our DFT code's match a calculation with all the electrons."}, "notes": ["Sites are numbered by element in the order of the structure's list, and are given only where an element's atoms differ by 0.05 e or more.", "A Bader charge is not an oxidation state: in a salt it's usually smaller, and in an alloy it also counts how the atoms share the space.", "Our own script averages the atoms' charges, and gives any maximum of the density on a bond between two like atoms of a non-metal or metalloid to those atoms.", "Electrons between the atoms, as in an electride, count as an atom's unless the density has a maximum there.", "The remaining notes are on the crystal's structure and ground state.", "r²SCAN puts the magnetic metals Cr, Fe and Co too low in energy beside many of their compounds, so one that has been made can seem unstable, most of all where that element is among its competing phases.", "r²SCAN can give a metal moments that are too large, or that the real one lacks, and can choose the wrong order."], "caution": "The crystal's structure or ground state is in some doubt; see the notes after the results.", "structure": {"cell": {"a": 2.533, "c": 31.297}, "sites": [["Fe", "3a", 0, 0, 0], ["Cu", "6c", 0, 0, 0.1996], ["Cu", "6c", 0, 0, 0.401]], "relaxed_in": "r²SCAN", "starting_structure": "a calculated one from the Materials Project"}, "values": {"mean_charges_e": {"Fe": 0.17, "Cu": -0.04}, "charges_of_unlike_sites_e": {"Cu1": -0.01, "Cu2": -0.08}, "mean_basin_volumes_Å3": {"Fe": 11.6, "Cu": 11.6}}, "ground_state": {"method": "r²SCAN", "program": "our DFT code", "energy_above_hull_meV_per_atom": 70, "magnetic_order": "antiferromagnetic", "kind_of_order_is_decided_in_this_method": false}, "notes_on_the_results": {"notes": ["The remaining notes are on the crystal's structure and ground state.", "The magnetic order is undecided, since the lowest states are too close to rank with confidence."]}, "run_times": {"this_property": ["Our DFT code, r²SCAN single point with Bader charges (10 atoms, 800 k-points, spin-polarised): 23 s on 16 vCPUs (AMD EPYC)."]}}